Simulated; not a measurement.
{"formula": "MgAl2O4", "space_group": "Fd-3m", "property": "an insulator's gap by self-consistent GW, the same whatever the starting functional", "method": {"name": "QSGW, starting from the crystal as relaxed in r²SCAN", "program": "VASP 6.6.1; our DFT code", "as_run": ["QSGW, by VASP on top of our DFT code's G₀W₀, on the structure that r²SCAN relaxed in our DFT code, without spin–orbit coupling or phonons. Starting from HSE06, the levels and orbitals are iterated in both G and the screening."], "by_quantity": ["band gap, least direct gap: QSGW"], "in_general": "Quasiparticle self-consistent GW iterates the levels and orbitals until they reproduce themselves, so it doesn't depend on the starting functional. Its screening lacks the attraction between electrons and holes and is too weak, so its gaps were 0.55 eV wider than measured ones on average over 154 crystals (Großmann and colleagues, 2025). Spin–orbit coupling and phonons, which both narrow gaps, are left out. Our DFT code calculates the first step and VASP the further cycles. Our own scripts extrapolate the first step in plane waves and k-points, add the cycles' change, corrected for their coarse mesh, and interpolate onto denser bands."}, "notes": ["QSGW, by VASP on top of our DFT code's G₀W₀, on the structure that r²SCAN relaxed in our DFT code, without spin–orbit coupling or phonons. Starting from HSE06, the levels and orbitals are iterated in both G and the screening."], "caution": "Some of these results are doubtful; see the notes after them.", "structure": {"origin_choice": 2, "cell": {"a": 8.084}, "sites": [["Mg", "8a", 0.125, 0.125, 0.125], ["Al", "16d", 0.5, 0.5, 0.5], ["O", "32e", 0.2636, 0.2636, 0.2636]], "relaxed_in": "r²SCAN", "starting_structure": "a measured one from the Crystallography Open Database"}, "values": {"band_gap_by_QSGW_in_eV": 10.26, "least_direct_gap_by_QSGW_in_eV": 10.26}, "notes_on_the_results": {"notes": ["Band gap by QSGW: 10.26 eV, direct, at Γ. Other k-points, in another valley or along a flat band, lie so near an edge in energy that whether the gap is direct is too close to tell.", "Between the two edge states HSE06 gives a gap of 7.19 eV, one step of GW from it gives 9.13 and QSGW gives 10.26."], "on_the_method": {"caveats": ["The numerical error is about ±0.13 eV, its largest part from the cycles' basis."], "uncertainty_of_the_calculation": {"band gap": "0.13 eV"}}}, "run_times": {"this_calculation": ["Our DFT code, G₀W₀@HSE06 quasiparticle energies with their ground state, 2 runs (14 atoms, 340 bands, 100 eV screening cutoff): 49 s (16 k-points) and 3.0 min (4×4×4 k-mesh) on 4 vCPUs (Intel Xeon).", "Our DFT code, G₀W₀@r²SCAN quasiparticle energies with their ground state, 3 runs (14 atoms, 4 k-points): from 8 s (340 bands, 100 eV screening cutoff) to 2.0 min (1,313 bands, 260 eV screening cutoff) on 4 vCPUs (Intel Xeon), summing to 2.7 min.", "Our DFT code, G₀W₀@r²SCAN quasiparticle energies with their ground state (14 atoms, 4 k-points, 2,455 bands, 400 eV screening cutoff): 3.4 min on 16 vCPUs (Intel Xeon).", "Our DFT code, r²SCAN single point with band energies (14 atoms, 4×4×4 k-mesh, bands at 4 k-points): 2 s on 4 vCPUs (Intel Xeon)."]}}